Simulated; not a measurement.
{"formula": "Ti2NbAu", "space_group": "P4/mmm", "property": "Mössbauer parameters", "of": {"nucleus": "197Au"}, "method": {"name": "r²SCAN", "program": "dft", "known_error": "Those of linear gold(I) were 11 to 38% too small, and those of square-planar gold(III) up to 1.9 mm/s off, most of all where the measured one is near zero."}, "notes": ["Spin–orbit coupling is left out, which can move the gradients at and beside Au. In our tests it moved some heavy elements' by next to nothing, and Bi's in Bi₂Se₃ by over half.", "The line was fitted to shifts from −1.47 to +2.45 mm/s, so one outside that range may be further off."], "caution": "The crystal's structure or ground state is in some doubt; see the notes after the results.", "values": {"sites": {"Au": {"isomer_shift_mm_per_s": null, "quadrupole_splitting_mm_per_s": 2.56, "Vzz_1e21_V_per_m2": 24.2, "asymmetry": 0, "Vzz_axis": "along c"}}}, "structure": {"cell": {"a": 4.471, "c": 3.347}, "sites": [["Ti", "2e", 0, 0.5, 0.5], ["Nb", "1a", 0, 0, 0], ["Au", "1c", 0.5, 0.5, 0]], "relaxed_in": "r²SCAN", "starting_structure": "a calculated one from the Alexandria database"}, "ground_state": {"method": "r²SCAN", "program": "dft", "energy_above_hull_meV_per_atom": 80, "magnetic_order": "none"}, "notes_on_the_results": {"notes": ["The parameters are for atoms at rest. Velocities are for the γ ray of 77.3 keV. The splitting has the sign of eQVzz, for the ground level's tabulated quadrupole moment Q of +547 mb (Stone, IAEA, INDC(NDS)-0833, 2021).", "At Au the isomer shift comes out as +5.59 mm/s.", "By Löwdin's projections in the DFT code, Au's d orbitals hold 9.47 electrons, and dxy + dx²−y² − (dxz + dyz)/2 − dz² is −0.04, with z along the axis of Vzz. These counts move charge from anions to cations, so they compare only between sites with like neighbours, and to about 0.03 electron. A positive imbalance makes Vzz more positive, but uneven p orbitals, which aren't counted, often outweigh it.", "The isomer shift is against a source in Pt, from the density at the nucleus by a straight line that is fitted to the measured shifts of 12 sites. It misses those by nearly a fifth of their range, so the shift isn't given as a value.", "The remaining notes are on the crystal's structure and ground state.", "The crystal lies 80 meV per atom above another structure of this formula, one from our own calculations in space group Ama2."]}, "run_times": {"this_property": ["r²SCAN single point with electric field gradients (4 atoms, 14,904 k-points): 1.8 min on 4 vCPUs (Intel Xeon).", "r²SCAN single point with electric field gradients on a coarser k-mesh as a check (4 atoms, 5,508 k-points): 34 s on 4 vCPUs (Intel Xeon).", "r²SCAN single point (4 atoms, 3,146 k-points): 19 s on 4 vCPUs (AMD EPYC).", "Together these used 11 vCPU-minutes."]}}